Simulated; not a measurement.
{"formula": "La4PrN5", "space_group": "Immm", "property": "refractive index and optical absorption", "method": {"name": "r²SCAN by independent particles, moved to HSE06's gap, without excitons, local fields, phonons or spin–orbit coupling", "program": "our DFT code", "known_error": "We have no test with 4f electrons held in the core, and in our tests on 54 other crystals with direct gaps over 1.2 eV, it missed the refractive index measured below the gap by 3% on average."}, "notes": ["The onsets share the error of HSE06's gap. In our tests on six semiconductors with 4f electrons in the core, HSE06's gap was narrower than the measured one, mostly an edge of absorption, by 0.35 eV on average and by up to 0.6.", "Coordinates of k are in the reciprocal axes of the conventional cell.", "The remaining notes are on the crystal's structure and ground state.", "Pr is calculated as trivalent, with its 4f electrons held in the core, so their moment and levels are left out. Its PAW file is pslibrary's, regenerated with an added f projector that was set by agreement with VASP."], "caution": "The crystal's structure or ground state is in some doubt; see the notes after the results.", "structure": {"cell": {"a": 3.738, "b": 5.285, "c": 18.702}, "sites": [["La", "4i", 0, 0, 0.1997], ["La", "4i", 0, 0, 0.4007], ["Pr", "2a", 0, 0, 0], ["N", "2d", 0.5, 0, 0.5], ["N", "4j", 0.5, 0, 0.0986], ["N", "4j", 0.5, 0, 0.2994]], "relaxed_in": "r²SCAN", "starting_structure": "a calculated one from the Alexandria database"}, "values": {"refractive_index_at_long_wavelengths": 3.27, "electronic_permittivity": 10.7, "refractive_index_at_589_nm": 2.65, "birefringence_at_long_wavelengths": 0.015, "birefringence_at_589_nm": 0.005, "abbe_number": null, "onset_of_direct_absorption_at_1_per_μm_eV": 0.87, "onset_above_band_gap_eV": 0.1, "onset_of_direct_absorption_at_10_per_μm_eV": 0.98, "direct_absorption_at_589_nm_per_μm": 20, "efficiency_of_an_ideal_solar_cell_0.5_μm_thick_by_direct_absorption_percent": 23.3}, "ground_state": {"method": "r²SCAN", "program": "our DFT code", "energy_above_hull_meV_per_atom": 10, "magnetic_order_without_4f_moments": "none"}, "notes_on_the_results": {"notes": ["Every transition is moved up by 0.55 eV, which makes the least direct gap 0.77 eV, as in HSE06. That is also its band gap.", "The transition across r²SCAN's least direct gap, at the zone-boundary point k = (0, 0, 1), is forbidden or nearly so: its Kane energy 2|p|²/m is under 0.01 eV. The first transition at that point whose mean Kane energy is 1 eV or more lies 0.13 eV higher.", "The polarisations' onsets lie close together: their spread, from where one reaches 1 per μm to where all do, is 0.01 eV.", "Up to 8 eV, the mean ε₂, smoothed by 0.1 eV, has peaks of 7.7 at 1.1 eV and 7.0 at 6.3 eV.", "Light of 589 nm lies above the direct gap, so the index there is the real part of a complex one, which we haven't tested and which can change fast with the wavelength. The mean index doesn't rise from 656 nm to 486, where it is 2.73 and 2.54, so it has no Abbe number.", "Sunlight (AM1.5G) offers 56.6 mA/cm² above the band gap of 0.77 eV, of which a film 500 nm thick on a mirror, with no reflection at its front, absorbs 52.2. With only the radiative loss of a perfect absorber with that gap, a film's efficiency would be 23.3%. That is as uncertain as the absorption near the edge.", "The shift exceeds the gap that it corrects, so the strength of the absorption near the edge is uncertain. The 4f electrons of Pr are held in the core, so every transition from or to them is missing, and the real crystal can absorb light below these onsets. r²SCAN misplaces the f levels of La, so the transitions from or to them are unreliable.", "The remaining notes are on the crystal's structure and ground state.", "In r²SCAN, a gap as narrow as this crystal's is often half the real one, or less."]}, "run_times": {"this_property": ["Our DFT code, HSE06 single point with band energies, 2 runs (10 atoms, 100 k-points): 3.6 min (bands at 3 k-points) and 4.1 min (bands at 9 k-points) on 16 vCPUs (Intel Xeon).", "Our DFT code, r²SCAN single point with independent-particle optics (10 atoms, 240 k-points, 120-point k-mesh for the optics, 130 bands, k·p interpolation between the k-points): 75 s on 4 vCPUs (Intel Xeon).", "Our DFT code, r²SCAN single point with independent-particle optics (10 atoms, 240 k-points, 1 k-point for the optics, 66 empty bands): 26 s on 4 vCPUs (Intel Xeon).", "Together these used 2.2 vCPU-hours."]}}